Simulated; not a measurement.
{"formula": "Na2Cu2NpTe4", "space_group": "P-1", "property": "effective masses", "method": {"name": "r²SCAN+rVV10 without spin–orbit coupling or phonons, as the bare bands' conductivity masses, averaged over each edge's carriers at 300 K", "program": "The DFT code and BoltzTraP2 26.3.1", "known_error": "We have no test on magnets or on bands as narrow as its electrons', whose masses depend strongly on the functional, and whose real carriers often hop as small polarons."}, "notes": ["A carrier's mass is the harmonic mean over directions.", "The distance to the next band is the least at one k-point, among the states within 0.1 eV of the edge.", "The moments are held in their order, which a real crystal may have lost at 300 K. Another order, even of nearly the same energy, can halve or double a heavy mass.", "In reality an actinide's 5f bands are much changed by spin–orbit coupling and by correlation, which are left out, so the figures for any edge that is made of them are only a rough guide.", "The remaining notes are on the crystal's structure and ground state.", "A partly filled 5f shell has several states in r²SCAN, and a calculation can end in one that is up to 0.1 eV per atom above the lowest, with another gap and another ranking of the magnetic orders. An order of the 5f electrons can distort a crystal far more here than it really does: in our tests it strained a cubic one by 3.5%.", "The ground state's moments on neptunium are the spins alone, without the orbital moments that spin–orbit coupling brings. The real moments on neptunium, and their order, may be quite different, or they may vanish.", "r²SCAN+rVV10 can choose the wrong magnetic order, or give one to a crystal that really has none."], "caution": "Some of these results are doubtful; see the notes after them.", "values": {"electron_mass_mₑ": 4.5, "electron_masses_by_direction_mₑ": {"at 4° from b": 2.2, "at 23° from the normal to the ab plane": 6.3, "at 25° from a": 17}, "electron_density_of_states_mass_mₑ": 6.4, "effective_density_of_conduction_states_at_300_K_per_cm3": 4.1e+20, "distance_to_the_next_conduction_band_of_its_spin_eV": 0.04, "hole_mass_mₑ": 1.9, "hole_masses_by_direction_mₑ": {"at 2° from a": 0.77, "at 7° from [01−1]": 4.6, "at 16° from [011]": 10}, "hole_density_of_states_mass_mₑ": 3.4, "effective_density_of_valence_states_at_300_K_per_cm3": 1.6e+20, "distance_to_the_next_valence_band_of_its_spin_eV": 0.13}, "structure": {"cell": {"a": 4.288, "b": 7.871, "c": 8.105, "alpha": 112.48, "beta": 95, "gamma": 101.51}, "sites": [["Na", "2i", 0.1704, 0.2712, 0.5522], ["Cu", "2i", 0.3689, 0.6357, 0.0068], ["Np", "1a", 0, 0, 0], ["Te", "2i", 0.1896, 0.4299, 0.201], ["Te", "2i", 0.4623, 0.0207, 0.7401]], "relaxed_in": "r²SCAN+rVV10", "starting_structure": "a calculated one from the Alexandria database"}, "ground_state": {"method": "r²SCAN+rVV10", "program": "dft", "energy_above_hull_meV_per_atom": 21, "magnetic_order": "antiferromagnetic"}, "notes_on_the_results": {"notes": ["The gap of these bands, 0.46 eV, is well under HSE06's, 0.89, so their edges may be other states than the real ones, or have other shapes.", "The magnetic cell is twice as large as the crystal's primitive cell. That folds the bands, so the next band can be the same one, brought from another wavevector.", "The remaining notes are on the crystal's structure and ground state.", "The crystal's relaxation began in space group C2/m with 9 atoms in the primitive cell, and didn't keep that symmetry.", "The ground state's band edges weren't searched for again with spin–orbit coupling, so its gap with that may be too wide.", "In r²SCAN+rVV10, a gap as narrow as this crystal's is often half the real one, or less."]}, "run_times": {"this_property": ["r²SCAN+rVV10 single point with band energies, 5 runs (18 atoms, 240 k-points, spin-polarised): from 2.7 min (bands at 62 k-points) to 11 min (bands at 288 k-points) on 16 vCPUs (AMD EPYC), summing to 33 min.", "BoltzTraP2, band interpolation and Boltzmann transport (18 atoms, 14 bands, 584 irreducible k-points): 8 s on 4 vCPUs (AMD EPYC).", "Together these used 8.8 vCPU-hours."]}}